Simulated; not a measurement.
{"formula": "CrPd8Au2", "space_group": "C2/m", "property": "orbital make-up of the electronic states", "method": {"name": "r²SCAN, with Löwdin's projections of the states", "program": "our DFT code", "known_error": "In our tests on 61 crystals, our DFT code and VASP agreed within 0.05 eV on a centre and 1 point on a share nine times in ten, but another choice of orbitals often changes a share by 10 to 60% of itself, and typically moves a centre by 0.1 eV, or by 0.3 for an early metal's d and 0.7 for a metal's p."}, "notes": ["Our DFT code projects the states on free atoms' orbitals, made orthogonal by Löwdin's method, and our own script averages over energy, so counts and shares are approximate.", "A shell's centre is the mean energy of the middle 80% of its filled states, over all its element's atoms, and its marks are the means around their 10% and 90% points. Its count includes its share of the bonds, so a formally empty shell has one too.", "Energies are from the Fermi level, and states are counted down to −12 eV, or −17 for Cr 3d. A shell may have gaps between its marks, so its centre is a mean and needn't be a level. Weight in a distant band can pull a mark far out, and the centre too.", "Densities of states are of both spins, and are converged to about 5%, except beside narrow peaks and in dips. Those at the Fermi level are averaged over about 0.1 eV, so beside a steep edge they take in its tail.", "The rest of the states lies in shells that aren't named, such as most elements' outer s, or in no orbital, as between the atoms. Most metals' empty p shells aren't projected on, so their neighbours' counts and shares take in part of that weight.", "These states are calculated without spin–orbit coupling, which would split Au 5d.", "The remaining notes are on the crystal's structure and ground state.", "r²SCAN puts the magnetic metals Cr, Fe and Co too low in energy beside many of their compounds, so one that has been made can seem unstable, most of all where that element is among its competing phases.", "r²SCAN can give a metal moments that are too large, or that the real one lacks, and can choose the wrong order."], "caution": "The crystal's structure or ground state is in some doubt; see the notes after the results.", "structure": {"cell": {"a": 14.181, "b": 3.947, "c": 6.248, "beta": 105.7}, "sites": [["Cr", "2a", 0, 0, 0], ["Pd", "4i", 0.0874, 0, 0.4444], ["Pd", "4i", 0.1785, 0, 0.9087], ["Pd", "4i", 0.3683, 0, 0.8272], ["Pd", "4i", 0.4555, 0, 0.2719], ["Au", "4i", 0.2737, 0, 0.3609]], "relaxed_in": "r²SCAN", "starting_structure": "a calculated one from the Alexandria database"}, "values": {"filled_shells": {"Cr 3d": {"electrons_per_atom": 4.7, "centre_eV": -1.96, "lower_mark_eV": -4.1, "upper_mark_eV": -0.3}, "Pd 4d": {"electrons_per_atom": 9.3, "centre_eV": -2.47, "lower_mark_eV": -4.7, "upper_mark_eV": -0.5}, "Au 5d": {"electrons_per_atom": 9.7, "centre_eV": -4.06, "lower_mark_eV": -5.6, "upper_mark_eV": -1.4}}, "states_at_the_fermi_level_per_eV_per_atom": 1.1, "mean_states_per_eV_per_atom_in_ranges_from_the_fermi_level": {"−1.5 to 0 eV": 1.65, "−0.3 to 0 eV": 1.49, "0 to 0.3 eV": 0.84, "0 to 1.5 eV": 0.4}, "shares_at_the_fermi_level_percent": {"Pd 4d": 74, "Cr 3d": 14, "Au 5d": 4, "the rest": 8}, "states_at_the_fermi_level_per_eV_per_atom_of_its_element": {"Cr 3d": 1.69, "Pd 4d": 1.13, "Au 5d": 0.25}}, "ground_state": {"method": "r²SCAN", "program": "our DFT code", "energy_above_hull_meV_per_atom": 9, "magnetic_order": "ferromagnetic", "kind_of_order_is_decided_in_this_method": false}, "notes_on_the_results": {"notes": ["Within 1.5 eV of the Fermi level the density of states, per eV and atom and averaged over about 0.1 eV, is highest (1.89) at the lower end of that range. Within 1.5 eV of the Fermi level it is lowest (0.26) at +0.50 eV.", "The remaining notes are on the crystal's structure and ground state.", "The magnetic order is undecided, since the lowest states are too close to rank with confidence."]}, "run_times": {"this_property": ["Our DFT code, r²SCAN single point with density of states (11 atoms, 486 k-points, 3,179-point k-mesh for the density of states, spin-polarised): 3.2 min on 16 vCPUs (AMD EPYC)."]}}